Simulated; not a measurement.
{"formula": "Mg2B2O5", "space_group": "P-1", "property": "point defect", "of": {"defect": "B vacancy", "site": ["B", "2i", 0.1995, 0.6817, 0.3569]}, "method": {"name": "r²SCAN supercell at one k-point, searched from several starting structures in PBEsol, corrected for its size, and set against HSE06's band edges", "program": "VASP 6.6.1, with our DFT code for the band edges and the permittivity, and pydefect 0.10.1 for the correction", "known_error": "This sort of defect wasn't checked systematically, but donors' levels deeper than 0.1 eV were 0.4 eV from measured ones on average, and anion vacancies' 0.6 eV; formation energies were 0.5 eV off for Schottky and Frenkel pairs, nearly all in halides, and a like calculation of neutral oxygen vacancies was 0.8 eV off."}, "notes": ["Only the nearest neighbours are listed, so longer bonds may be left out.", "The remaining notes are on the crystal's structure and ground state.", "The gap in r²SCAN is typically 20 to 30% too narrow, by our tests."], "caution": "Some of these results are doubtful; see the notes after them.", "values": {"stable_charges": null, "transition_levels": null, "formation_energy_with_fermi_level_at_valence_band_top_eV": null, "formation_energy_with_fermi_level_in_mid_gap_eV": null}, "structure": {"cell": {"a": 3.111, "b": 6.162, "c": 9.202, "alpha": 104.43, "beta": 90.26, "gamma": 92.08}, "sites": [["Mg", "2i", 0.2313, 0.2098, 0.3543], ["Mg", "2i", 0.2657, 0.6271, 0.8973], ["B", "2i", 0.1644, 0.1205, 0.8308], ["B", "2i", 0.1995, 0.6817, 0.3569], ["O", "2i", 0.0632, 0.8618, 0.3001], ["O", "2i", 0.2357, 0.3042, 0.9466], ["O", "2i", 0.2416, 0.4775, 0.2583], ["O", "2i", 0.2708, 0.7249, 0.5053], ["O", "2i", 0.2771, 0.9069, 0.8197]], "relaxed_in": "r²SCAN", "starting_structure": "a measured one from the Crystallography Open Database"}, "ground_state": {"method": "r²SCAN", "program": "our DFT code", "energy_above_hull_meV_per_atom": 0, "magnetic_order": "none"}, "notes_on_the_results": {"notes": ["Charges from +3 to −3 were calculated, in a supercell of 108 atoms whose images lie 10.3 Å apart. There, at one mean-value k-point, away from Γ, VASP relaxed 45 defect structures with PBEsol, and then, with r²SCAN, the best at each charge that the defect held. A relaxation stops, often at its first step in the second functional, once it is predicted to gain under 4 meV more in the first or 8 meV in the second, and that gain is counted. One that runs out of steps may have up to 50 meV left. The size correction (after Kumagai and Oba) uses a static permittivity of 6.2 to 7.3 by axis. Of two sites it is on the one that is lowest at a charge of −3, by 0.05 eV in PBEsol. Its other charges were started only there, and on another site its levels may differ.", "The band edges are HSE06's, by our DFT code, 7.2 eV apart. Aligned by the mean electrostatic potential, HSE06's valence-band top lies 0.91 eV below r²SCAN's, and its conduction-band bottom 0.25 eV above r²SCAN's, whose gap is 6.02 eV with the supercell's settings. Unless it is said below, a deep level stays put while those edges move, so its depth changes by that edge's shift.", "The defect's levels aren't settled, since at a charge of +3 a run didn't finish or didn't settle.", "The study goes on without counting those runs of the defect, so none of the numbers below is settled. As the Fermi level rises through the gap, the defect's charge goes from +2 to +1, then 0, then −1, then −2, then −3. (+2/+1) lies 0.39 eV above the valence-band top and 6.79 eV below the conduction-band bottom. (+1/0) lies 1.88 eV above the valence-band top and 5.30 eV below the conduction-band bottom. (0/−1) lies 2.91 eV above the valence-band top and 4.27 eV below the conduction-band bottom. (−1/−2) lies 3.51 eV above the valence-band top and 3.67 eV below the conduction-band bottom. (−2/−3) lies 4.36 eV above the valence-band top and 2.81 eV below the conduction-band bottom.", "At a charge of −3, one Mg atom nearby moves 1.3 Å towards the site, and then has 4 O at 1.82 to 2.06 Å. At a charge of −2, with one unpaired electron and 88% of the atoms' spin on two O, one Mg atom nearby moves 1.0 Å towards the site, and then has 4 O at 1.88 to 1.98 Å. At a charge of −1, its 3 nearest O (at first 1.34 to 1.42 Å away) move by up to 0.4 Å outwards and 0.2 Å inwards, and two O have formed a bond of 1.52 Å. At a charge of 0, with one unpaired electron and 91% of the atoms' spin on two O, one O atom nearby moves 1.0 Å, and then has 1 O at 1.34 Å, while one other O atom moves 0.7 Å. At a charge of +1, one O atom nearby moves 1.2 Å, into the empty site, and then has 2 O at 1.41 to 1.50 Å.", "Formation energy, not settled: 3.68 eV with the Fermi level in mid-gap (2.17 eV at the valence-band top and −6.31 eV at the conduction-band bottom), under the conditions of growth that favour the defect most, with a chemical potential, counted from the element at 0 K, of −5.10 eV for B, in equilibrium with O₂ gas at 1000 K and 1 bar and solid Mg₃(BO₃)₂ from the Materials Project. Under the conditions that favour it least, it costs 4.95 eV more. Where the energy is below zero, the defect would form until it had moved the Fermi level.", "At a charge of −1 the defect can capture an electron from the conduction-band bottom, which frees 3.67 eV. Its luminescence isn't settled, since its levels aren't, so these numbers are only for information. The atoms then move, by 7.0 amu^½ Å in mass-weighted distance, and give 4.56 eV to phonons, which is more than that, so it gives off no light. Of that relaxation, 0.38 eV is the correction for the cell's size, mostly for the ions' polarisation beyond it. The motion and its forces are only those within the cell. By the forces that set off that motion, the phonons' mean energy is 64 meV, and so the Huang–Rhys factor is 71. The two states' parabolas cross 0.04 eV up, which is the classical barrier to capture without light. Any error in HSE06's gap passes into these energies.", "At a charge of +3 at least one starting structure didn't settle, or rearranged the whole cell, and is left out. At a charge of −1 or above, the vacancy's holes can bond the anions around it in many ways. So further starting structures brought those anions together, or moved one towards the empty site. The most promising new structures, if any, were also relaxed in r²SCAN, and count where it finds them clearly lower. A still lower one isn't ruled out."]}, "run_times": {"this_property": ["Our DFT code, r²SCAN single point (18 atoms, 60 k-points): 12 s on 4 vCPUs (AMD EPYC).", "Our DFT code, HSE06 single point with band energies (18 atoms, 30 k-points, bands at 1 k-point): 47 s on 16 vCPUs (AMD EPYC).", "Our DFT code, r²SCAN single point with band energies (18 atoms, 120 k-points, bands at 4 k-points): 9 s on 16 vCPUs (AMD EPYC).", "Our DFT code, r²SCAN DFPT Γ-point phonons, permittivity and Born charges with their ground state (18 atoms, 60 k-points, further k-points of its own for the field's response): 32 s on 16 vCPUs (AMD EPYC).", "pydefect, finite-size charge corrections, 48 runs: 2 to 4 s each on 4 vCPUs, summing to 2.0 min.", "Its runs, timed or not, include those on the perfect crystal, and any on an element, but not those behind its hull of competing phases."]}}